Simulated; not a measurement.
{"formula": "Ca2PdPt2", "space_group": "C2/c", "property": "Bader charges", "method": {"name": "r²SCAN, with Bader's analysis of the density", "program": "our DFT code", "known_error": "In our tests on over 100 crystals, our DFT code's and VASP's mean charges of an element differed by 0.01 e in the median, and by about 0.3 e at most, in perchlorates, where our DFT code's match a calculation with all the electrons."}, "notes": ["A Bader charge is not an oxidation state: in a salt it's usually smaller, and in an alloy it also counts how the atoms share the space.", "Our own script averages the atoms' charges, and gives any maximum of the density on a bond between two like atoms of a non-metal or metalloid to those atoms.", "Electrons between the atoms, as in an electride, count as an atom's unless the density has a maximum there.", "The values leave out spin–orbit coupling."], "values": {"mean_charges_e": {"Ca": 1.4, "Pd": -0.62, "Pt": -1.09}, "mean_basin_volumes_Å3": {"Ca": 13.4, "Pd": 24.0, "Pt": 26.5}}, "structure": {"cell": {"a": 9.474, "b": 5.474, "c": 8.289, "beta": 104.85}, "sites": [["Ca", "8f", 0.1512, 0.139, 0.1545], ["Pd", "4e", 0, 0.6686, 0.25], ["Pt", "8f", 0.1298, 0.3674, 0.5028]], "relaxed_in": "r²SCAN", "starting_structure": "a calculated one from the Alexandria database"}, "ground_state": {"method": "r²SCAN", "program": "our DFT code", "energy_above_hull_meV_per_atom": 45, "magnetic_order": "none"}, "notes_on_the_results": {"notes": ["The remaining notes are on the crystal's structure and ground state.", "Another structure of this formula, one from Alexandria in space group Immm, lies 42 meV per atom below the crystal."]}, "run_times": {"this_property": ["Our DFT code, r²SCAN single point with Bader charges (10 atoms, 405 k-points): 8 s on 16 vCPUs (AMD EPYC)."]}}